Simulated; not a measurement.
{"conductor": "Al (fcc)", "boundary": "Σ13 (510)[001] symmetric tilt boundary", "disorientation_deg": 22.6, "guest": "Ti", "series": ["The resistance that guests add to the Σ13 (510)[001] symmetric tilt boundary of Al (fcc)", "The resistance that Ti adds to conductors' grain boundaries"], "method": "Landauer transmission at zero bias between two semi-infinite perfect crystals, from plane-wave PAW DFT in our DFT code, in r²SCAN, PBEsol and LAK (the meta-GGA of Lebeda, Aschebrock and Kümmel), all on one structure. The junction's potential comes from a slab of 126 atoms, with about 15 Å or more of each crystal, k-points that span 38 Å or more, a Gaussian smearing of 0.1 eV and no search for lower electronic states. Each crystal's potential comes from a bulk run of its own. The plane waves fade out smoothly around 360 eV in r²SCAN, 330 eV in PBEsol and 570 eV in LAK. The conductance per area, G, is averaged over the electrons' energies at 300 K, with the atoms at rest, and is summed over 699 inequivalent k-points in r²SCAN, which the program refined. With G₁ and G₂ the perfect crystals' ballistic conductances, the specific resistance is 1/G − (1/G₁ + 1/G₂)/2, a formula that takes the arriving electrons' directions to be randomised. 1 fΩ m² is 10⁻¹⁵ Ω m². Those sizes and methods are of the cell with 2.46 guests per nm². The clean boundary has the same cutoffs, in its own repeat.", "structure_found_by": "The clean boundary is flat, ordered and at 0 K. 1,780 trials on interatomic potentials, ranked by the learned potential PET-MAD, proposed its forms. r²SCAN relaxed the best in a periodic bicrystal, whose boundaries are about 14 Å apart, and this is the lowest that ended soundly, or the simplest that ties with it. It was then set between two perfect crystals at r²SCAN's lattice, which were held at the offset of that bicrystal's grains, and r²SCAN relaxed the 20 Å between them again, in a slab with about 7 Å or more of each. At 0.82 guests per nm², a learned potential proposed the guest's sites, r²SCAN relaxed 8 of them, and the lowest sound one was taken. Each denser cell starts from that site in a smaller repeat, with no new search, so it needn't be the lowest form at its coverage, and whether it would form wasn't calculated. Every cell was relaxed as a bicrystal with guests at one of its two boundaries, whose grains could part and slide, and then between perfect crystals as the clean one was. The guests are an ordered array, and not a random one. The dilute guest had no moment over 0.1 μB, so no cell has spin.", "tests": "On 15 ordered grain boundaries in 11 conductors, 25 Å of each crystal in the slab changed the resistance by at most 0.5%. Relaxing a region about 10 Å thicker around each of those boundaries changed its resistance by at most 2%. As a second code, SIESTA with TBtrans repeated 200 of our smaller ordered boundaries in PBEsol, on the same structures and by the same formula. Of those, 95 had a guest, and 183 were drawn at random. It gave no result on 2 more. Our DFT code's whole resistance differed from SIESTA's by a median 1.3%, and by at most 20%. In seven null tests, in which the guest was the host's own atom in a shaken supercell, the resistance came within 1.5% of the clean boundary's, and our margin for a real change is twice that. Without the refined run, what the guests add in the main method moved by a median 0.2% of the clean boundary's resistance, and by at most 3%, in 51 cells of 19 cases. A null test at copper's coherent twin was then 3.6% off, so without that run the margin is 7% at a boundary that reflects under a tenth.", "lab_check": "We found no usable measurement of what a known amount of an impurity adds to a boundary's resistance. On elemental metals' clean boundaries this method missed its lab check, as in earlier studies, since real polycrystals resisted up to several times as much.", "the_dilute_site": {"about": "In r²SCAN, PBEsol and RPBE, on r²SCAN's structures, scaled to each method's lattice, at a fixed length and at 0 K. A negative energy favours the boundary over the guest's lowest site in the bulk. In 20 tests, twice the area moved such an energy by about 0.04 eV on average (3 to 6% of the mean size), and by 0.2 eV at most. The lab check above isn't of these energies.", "sort": "in place of Al", "distance_from_the_boundary's_plane_A": 0.14}, "by_coverage": [{"guests_per_nm2": 0.82, "guests'_spacing_along_their_rows_and_between_those_A": [10.2, 12.0], "doubts": ["Some of these results are doubtful; see the notes after them."], "results": {"r²SCAN": {"specific_resistance_fOhm_m2": 0.379, "conductance_per_fOhm_m2": 0.9384, "perfect_crystal's_ballistic_conductance_per_fOhm_m2": 1.46, "percent_of_channels_reflected": 35.6, "program's_estimate_of_the_k_sum's_error_in_the_conductance_percent": 0.9}, "PBEsol": {"specific_resistance_fOhm_m2": 0.349, "conductance_per_fOhm_m2": 0.9977, "perfect_crystal's_ballistic_conductance_per_fOhm_m2": 1.53, "percent_of_channels_reflected": 34.9, "program's_estimate_of_the_k_sum's_error_in_the_conductance_percent": 0.9}, "LAK": {"specific_resistance_fOhm_m2": 0.384, "conductance_per_fOhm_m2": 0.9229, "perfect_crystal's_ballistic_conductance_per_fOhm_m2": 1.43, "percent_of_channels_reflected": 35.4, "program's_estimate_of_the_k_sum's_error_in_the_conductance_percent": 0.8}}, "clean_boundary's_specific_resistance_fOhm_m2": {"r²SCAN": 0.298, "PBEsol": 0.268, "LAK": 0.305}, "added_resistance_fOhm_m2": {"r²SCAN": 0.081, "PBEsol": 0.082, "LAK": 0.079}, "added_as_percent_of_the_clean": {"r²SCAN": 27, "PBEsol": 30, "LAK": 26}, "agreement": "All 3 methods with a value have it raise the resistance, by 26% to 30%.", "in_r²SCAN": {"guest's_neighbours_within_1.25_times_its_shortest_bonds_A": {"Al": [2.73, 2.73, 2.78, 2.79, 2.79, 2.8, 2.81, 2.81, 2.81, 2.81, 2.86, 2.86]}, "widening_over_the_clean_boundary_A": -0.03, "grains'_slide_from_the_start_A": 0.0, "largest_change_in_a_distance_under_3.5_A_from_the_start_A": 0.11, "guest's_Bader_charge_e": "left out, as the program doubted its basins"}, "notes_on_the_results": {"doubts": ["In r²SCAN and PBEsol and LAK this cell or the clean one lacks the second, refined self-consistent run, so their difference is less sure."]}}, {"guests_per_nm2": 2.46, "guests'_spacing_along_their_rows_and_between_those_A": [4.0, 10.2], "doubts": ["Some of these results are doubtful; see the notes after them."], "results": {"r²SCAN": {"specific_resistance_fOhm_m2": 0.524, "conductance_per_fOhm_m2": 0.8266, "perfect_crystal's_ballistic_conductance_per_fOhm_m2": 1.46, "percent_of_channels_reflected": 43.3, "program's_estimate_of_the_k_sum's_error_in_the_conductance_percent": 0.6}, "PBEsol": {"specific_resistance_fOhm_m2": 0.499, "conductance_per_fOhm_m2": 0.8679, "perfect_crystal's_ballistic_conductance_per_fOhm_m2": 1.53, "percent_of_channels_reflected": 43.3, "program's_estimate_of_the_k_sum's_error_in_the_conductance_percent": 0.8}, "LAK": {"specific_resistance_fOhm_m2": 0.526, "conductance_per_fOhm_m2": 0.8164, "perfect_crystal's_ballistic_conductance_per_fOhm_m2": 1.43, "percent_of_channels_reflected": 42.9, "program's_estimate_of_the_k_sum's_error_in_the_conductance_percent": 0.6}}, "clean_boundary's_specific_resistance_fOhm_m2": {"r²SCAN": 0.298, "PBEsol": 0.268, "LAK": 0.305}, "added_resistance_fOhm_m2": {"r²SCAN": 0.226, "PBEsol": 0.231, "LAK": 0.221}, "added_as_percent_of_the_clean": {"r²SCAN": 76, "PBEsol": 86, "LAK": 72}, "agreement": "All 3 methods with a value have it raise the resistance, by 72% to 86%.", "in_r²SCAN": {"guest's_neighbours_within_1.25_times_its_shortest_bonds_A": {"Al": [2.74, 2.74, 2.78, 2.78, 2.78, 2.78, 2.83, 2.83, 2.83, 2.83, 2.88, 2.88]}, "widening_over_the_clean_boundary_A": -0.11, "grains'_slide_from_the_start_A": 0.05, "largest_change_in_a_distance_under_3.5_A_from_the_start_A": 0.41, "guest's_Bader_charge_e": "left out, as the program doubted its basins"}, "notes_on_the_results": {"doubts": ["In r²SCAN and PBEsol and LAK this cell or the clean one lacks the second, refined self-consistent run, so their difference is less sure."]}}], "the_boundary": {"about": "In r²SCAN, for the clean boundary in the periodic bicrystal. A bond joins atoms within 3.41 Å. An atom is disturbed if its neighbours lie, as a root mean square, over a tenth of the shortest bond from their places in either grain.", "lattice_constants_A": [3.995, 3.995, 3.995], "energy_J_m2": 0.67, "excess_volume_A3_per_A2": 0.38, "repeat's_area_A2": 40.7, "the_boundary's_plane_is": "no mirror or glide plane", "disturbed_atoms_per_nm2": 27.0, "net_bonds_missing_per_nm2": 17.2, "shortest_distances_A": {"bicrystal": {"Al–Al": 2.6}, "bulk": {"Al–Al": 2.82}}}, "structure_at_2.46_guests_per_nm2": {"guest's_place_among_the_atoms_between_counted_from_0": 25, "repeat_in_the_plane_A": [[3.9947, 0.0, 0.0], [0.0, 10.1844, 0.0]], "lower_crystal": {"fills_the_heights_below_A": 3.919, "vectors_A": [[-3.9947, 0.0, 0.0], [0.0, -10.1844, 0.0], [1.9973, -1.9585, 0.3917]], "atoms_A": [["Al", 0.997, 6.056, 6.857]]}, "atoms_between_A": [["Al", 2.995, 9.572, 4.125], ["Al", 0.997, 7.602, 4.522], ["Al", 2.995, 5.642, 4.916], ["Al", 0.997, 3.701, 5.301], ["Al", 2.995, 1.748, 5.68], ["Al", 0.997, 9.969, 6.064], ["Al", 2.995, 7.986, 6.47], ["Al", 0.997, 6.015, 6.891], ["Al", 2.995, 4.086, 7.296], ["Al", 0.997, 2.149, 7.653], ["Al", 2.995, 0.179, 8.006], ["Al", 0.997, 8.377, 8.408], ["Al", 2.995, 6.389, 8.866], ["Al", 0.997, 4.445, 9.343], ["Al", 2.995, 2.538, 9.664], ["Al", 0.997, 0.589, 9.941], ["Al", 2.995, 8.809, 10.298], ["Al", 0.997, 6.778, 10.808], ["Al", 2.995, 4.81, 11.43], ["Al", 0.997, 2.978, 11.845], ["Al", 2.995, 1.057, 11.936], ["Al", 0.997, 9.185, 12.166], ["Al", 2.995, 7.152, 12.626], ["Al", 0.998, 5.322, 13.934], ["Al", 2.995, 9.456, 13.935], ["Ti", 0.998, 1.144, 13.936], ["Al", 2.995, 3.213, 13.937], ["Al", 2.995, 7.149, 15.243], ["Al", 0.998, 9.182, 15.704], ["Al", 2.995, 1.053, 15.937], ["Al", 0.998, 2.974, 16.029], ["Al", 2.995, 4.807, 16.441], ["Al", 0.998, 6.773, 17.062], ["Al", 2.995, 8.804, 17.572], ["Al", 0.997, 0.583, 17.929], ["Al", 2.995, 2.532, 18.209], ["Al", 0.998, 4.44, 18.528], ["Al", 2.995, 6.382, 19.005], ["Al", 0.998, 8.369, 19.463], ["Al", 2.995, 0.171, 19.865], ["Al", 0.998, 2.14, 20.219], ["Al", 2.995, 4.078, 20.576], ["Al", 0.998, 6.006, 20.98], ["Al", 2.995, 7.977, 21.401], ["Al", 0.998, 9.96, 21.808], ["Al", 2.995, 1.738, 22.191], ["Al", 0.998, 3.691, 22.571], ["Al", 2.995, 5.632, 22.956], ["Al", 0.998, 7.591, 23.35], ["Al", 2.995, 9.561, 23.747]], "upper_crystal": {"fills_the_heights_above_A": 23.952, "vectors_A": [[3.9947, 0.0, 0.0], [0.0, 10.1844, 0.0], [-1.9973, 1.9585, 0.3917]], "atoms_A": [["Al", 2.995, 4.085, 20.623]]}}, "run_times": ["r²SCAN relaxation between two leads, in our DFT code (86 atoms): 11 s on one H200.", "r²SCAN relaxation of a bicrystal and its third vector, in our DFT code, 2 runs (204 atoms): 10 to 13 s each on one H100.", "r²SCAN relaxation between two leads, in our DFT code, 2 runs (86 to 258 atoms): 12 to 15 s each on one H100.", "r²SCAN transmission in our DFT code, 3 runs (126 to 378 atoms): 54 to 351 s each on one H100.", "PBEsol transmission in our DFT code, 3 runs (126 to 378 atoms): 51 to 288 s each on one H100.", "LAK transmission in our DFT code, 3 runs (126 to 378 atoms): 80 to 586 s each on one H100.", "r²SCAN relaxation of a bicrystal and its third vector, in our DFT code, 2 runs (68 atoms): 19 to 42 s each on 16 vCPUs (AMD EPYC)."]}